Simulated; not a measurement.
{"formula": "KNiInCl6", "space_group": "P312", "property": "relaxed structure and formation energy", "method": {"name": "r²SCAN+U+rVV10 (U = 2.4 eV on Ni)", "program": "dft", "known_error": "On oxides and halides with a U in our tests, it missed measured formation enthalpies by 0.03 eV per atom and volumes by 2% on average. Its competing phases and elements may have used any of our builds. Put on one zero, their energies agreed within 0.13 meV per atom in nine of ten, but about one magnetic run in fifty ended in another state."}, "notes": ["A learned potential took the relaxation's first steps, and DFT finished it. No distortion of lower symmetry was looked for, except any that an order of spins or orbitals brings, so the crystal may be unstable against one.", "The hull is built from a list of measured and predicted phases of these elements, in the same method. Most of those were relaxed by a learned potential and then loosely by DFT, which in a few left the potential's cell as it was.", "The energies of the metals with a U, and of O₂, F₂ and Cl₂, each have a shift that is fitted to measured formation enthalpies.", "The formation energy is relative to bcc K, Ni's fitted energy, fcc In and Cl₂'s fitted energy.", "Our list of phases has no other structure of this formula, so none was compared.", "In our tests on five chlorides and bromides, the gap in r²SCAN with a U was up to 1.5 eV too narrow.", "r²SCAN+U+rVV10 can choose the wrong magnetic order, or give one to a crystal that really has none."], "caution": "Some of these results are doubtful; see the notes after them.", "structure": {"cell": {"a": 6.38, "c": 6.803}, "sites": [["K", "1a", 0, 0, 0], ["Ni", "1d", "1/3", "2/3", 0.5], ["In", "1f", "2/3", "1/3", 0.5], ["Cl", "6l", 0.0128, 0.3729, 0.7069]], "relaxed_in": "r²SCAN+U+rVV10 (U = 2.4 eV on Ni)", "before_relaxation": {"source": "a calculated one from the Alexandria database", "space_group": "P312", "cell": {"a": 6.475, "c": 7.035}, "sites": [["K", "1a", 0, 0, 0], ["Ni", "1d", "1/3", "2/3", 0.5], ["In", "1f", "2/3", "1/3", 0.5], ["Cl", "6l", 0.0157, 0.3777, 0.7004]]}}, "values": {"formation_energy_eV_per_atom": -1.465, "energy_above_hull_meV_per_atom": 12, "band_gap_eV": 3.57, "gap_is_direct": false, "least_direct_gap_eV": 3.89, "density_g_per_cm3": 2.94, "volume_Å3_per_atom": 26.65, "magnetic_order": "ferromagnetic", "kind_of_order_is_decided_in_this_method": false, "net_moment_μB_per_formula_unit": 2.0, "dimensions_of_bonding": 3, "is_polar": false, "nearest_neighbours_Å": {"Ni–Cl": 2.42, "In–Cl": 2.52, "K–Cl": 3.07}, "neighbours": {"K": "6 Cl at 3.07 Å [KCl₆ octahedron, angles 82 to 99°]", "Ni": "6 Cl at 2.42 Å [NiCl₆ octahedron, angles 86 to 96°]", "In": "6 Cl at 2.52 Å [InCl₆ octahedron, angles 81 to 96°]", "Cl": "1 Ni at 2.42 Å, 1 In at 2.52 Å (Ni–Cl–In 96°) and 1 K at 3.07 Å"}, "shortest_distances_of_other_pairs_Å": {"Ni–In": 3.68}, "lowest_mixture_of_other_formulas": [{"formula": "K3InCl6", "space_group": "P2_1/c", "share_of_atoms": 0.37, "formation_energy_eV_per_atom": -1.95, "structure_is_from": "the Materials Project"}, {"formula": "NiCl2", "space_group": "R-3m", "share_of_atoms": 0.333, "formation_energy_eV_per_atom": -1.039, "structure_is_from": "the Materials Project"}, {"formula": "InCl3", "space_group": "C2/m", "share_of_atoms": 0.296, "formation_energy_eV_per_atom": -1.377, "structure_is_by_analogy": true}], "energy_above_that_mixture_meV_per_atom": 12}, "notes_on_the_results": {"notes": ["Another state ties with parallel spins, which are shown by convention.", "The lowest orders that were compared lie within 1 meV per magnetic atom of each other, so in this method the crystal would order only below about 10 K, if at all, unless other pairs of spins couple more strongly.", "Through its 6 Cl, Ni shares edges with 3 In. Through its 6 Cl, In shares edges with 3 Ni. That count leaves out K.", "The magnetic order is undecided, since the lowest states are too close to rank with confidence.", "Occupations of the d shells' natural orbitals, out of 1 for each spin, with U = 2.4 eV on Ni: Ni, majority 1.00 × 5 and minority 1.00 × 3, 0.17 × 2.", "The band gap runs from the top of the valence bands at a point near k = (0, 0, 0.28) in the majority spin to the bottom of the conduction bands at a point near k = (0.65, −0.32, 0.35) in the other. The least direct gap within one spin lies at a point near k = (0.57, −0.14, 0.06). Here k is in the reciprocal axes of the conventional cell."]}, "run_times": {"relaxation_and_ground_state": ["The learned potential PET-OMat, first guess at the structure, which DFT may not use (9 atoms): 7 s on 4 vCPUs (AMD EPYC).", "r²SCAN+U+rVV10 single point, 5 runs: from 14 s (9 atoms, 4×4×4 k-mesh, light settings) to 65 s (9 atoms, 192 k-points, spin-polarised) on 4 vCPUs (Intel Xeon), summing to 2.7 min.", "r²SCAN+U+rVV10 single point, 3 runs (18 atoms, spin-polarised): from 11 s (32 k-points, light settings) to 16 s (96 k-points) on 16 vCPUs (Intel Xeon), summing to 40 s.", "r²SCAN+U+rVV10 relaxation (9 atoms, 4×4×4 k-mesh, spin-polarised, 7 steps): 12 s on 16 vCPUs (Intel Xeon).", "r²SCAN+U+rVV10 single point with band energies, 2 runs (9 atoms, 192 k-points, spin-polarised): 17 s (bands at 56 k-points) and 42 s (bands at 49 k-points) on 16 vCPUs (Intel Xeon).", "Together these used 41 vCPU-minutes."]}}